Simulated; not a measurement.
{"formula": "KSmP2S7", "space_group": "P2_1/c", "property": "relaxed structure and formation energy", "method": {"name": "r²SCAN", "program": "our DFT code", "known_error": "On compounds of trivalent lanthanides with 4f in the core in our tests, it missed measured volumes by 1.5% and five formation enthalpies by 0.1 eV per atom on average. Its competing phases and elements may have used any of our builds. Put on one zero, their energies agreed within 0.13 meV per atom in nine of ten, but about one magnetic run in fifty ended in another state."}, "notes": ["A learned potential took the relaxation's first steps, and DFT finished it. No distortion of lower symmetry was looked for, except any that an order of spins or orbitals brings, so the crystal may be unstable against one.", "The hull is built from a list of measured and predicted phases of these elements, in the same method. Most of those were relaxed by a learned potential and then loosely by DFT, which in a few left the potential's cell as it was.", "A label such as P1 counts that element's sites, in the structure's order.", "The formation energy is relative to bcc K, rhombohedral Sm, black P (measured enthalpies usually start from red P or else from white P, which lies higher) and orthorhombic S₈.", "Our list of phases has no other structure of this formula, so none was compared.", "Sm is calculated as trivalent, with its 4f electrons held in the core, so their moment and levels are left out. Its PAW file is pslibrary's, regenerated with an added f projector that was set by agreement with VASP.", "Holding 4f in the core leaves false steps in formation energy from one lanthanide to the next. The energy above the hull mostly cancels these steps. A frozen 4f shell overstates the lanthanides' contraction. In our r²SCAN tests against measured cells, insulators' volumes were typically 2% too large with Pr or Nd and 1 to 2% too small with Dy to Tm, against 0.5% too large with Y, La or Lu. Sm's empty 4f level may really lie below the conduction band, and narrow the gap.", "The gap in r²SCAN is usually too narrow, unless a real 4f level lies inside it."], "values": {"formation_energy_eV_per_atom": -1.074, "energy_above_hull_meV_per_atom": 0, "band_gap_eV": 3.05, "gap_is_direct": false, "least_direct_gap_eV": 3.07, "density_g_per_cm3": 2.89, "volume_Å3_per_atom": 24.81, "magnetic_order_without_4f_moments": "none", "dimensions_of_bonding": 3, "is_polar": false, "nearest_neighbours_Å": {"P–S": 2.0, "Sm–S": 2.84, "K–S": 3.27}, "neighbours": {"K": "9 S (8 at 3.27 to 3.53 and 1 at 3.95 Å) [1 more S at 4.31 Å]", "Sm": "8 S at 2.84 to 3.07 Å", "P1 and P2": "4 S at 2.00 to 2.14 Å", "S1, S3 and S5": "1 P at 2.01 to 2.03 Å, 1 Sm at 2.84 to 2.92 Å and 2 K at 3.27 to 3.46 Å", "S2": "1 P at 2.00 Å, 1 Sm at 2.96 Å and 2 K at 3.41 and 3.95 Å", "S4": "2 P at 2.12 and 2.14 Å (111° apart) and 1 K at 3.53 Å", "S6 and S7": "1 P at 2.03 Å and 2 Sm at 2.89 to 3.07 Å"}, "shortest_distances_of_other_pairs_Å": {"K–P": 4.1}, "lowest_mixture_of_other_formulas": [{"formula": "KSmP2S6", "space_group": "P2_1", "share_of_atoms": 0.909, "formation_energy_eV_per_atom": -1.151, "structure_is_from": "OQMD"}, {"formula": "S", "share_of_atoms": 0.091}], "energy_above_that_mixture_meV_per_atom": -28}, "measured": ["Measured at an unlisted temperature: a = 9.609 Å, b = 12.254 Å, c = 8.981 Å and β = 90.27° (Goh et al., Journal of Solid State Chemistry 160, 195, 2001; COD 1526111). The relaxed volume is 3.2% larger. In the measured cell, the relaxed fractional coordinates put every atom within 0.05 Å of its measured place.", "Measured: volume 24.03 Å³/atom (diffraction)."], "structure": {"cell": {"a": 9.716, "b": 12.418, "c": 9.049, "beta": 90.19}, "sites": [["K", "4e", 0.1058, 0.192, 0.1301], ["Sm", "4e", 0.3581, 0.6427, 0.6075], ["P", "4e", 0.2248, 0.6031, 0.9776], ["P", "4e", 0.3162, 0.0353, 0.8025], ["S", "4e", 0.1286, 0.7083, 0.1117], ["S", "4e", 0.1317, 0.5562, 0.7904], ["S", "4e", 0.1668, 0.5264, 0.4307], ["S", "4e", 0.2522, 0.0509, 0.5788], ["S", "4e", 0.3507, 0.1921, 0.8531], ["S", "4e", 0.409, 0.6707, 0.9257], ["S", "4e", 0.4871, 0.5576, 0.3212]], "relaxed_in": "r²SCAN", "before_relaxation": {"source": "a measured one from the Crystallography Open Database", "space_group": "P2_1/c", "cell": {"a": 9.609, "b": 12.254, "c": 8.981, "beta": 90.27}, "sites": [["K", "4e", 0.1069, 0.1933, 0.132], ["Sm", "4e", 0.3566, 0.6427, 0.6078], ["P", "4e", 0.2232, 0.601, 0.9776], ["P", "4e", 0.3152, 0.0365, 0.8016], ["S", "4e", 0.1264, 0.7072, 0.1124], ["S", "4e", 0.1281, 0.5554, 0.7892], ["S", "4e", 0.1641, 0.5252, 0.4294], ["S", "4e", 0.2515, 0.0542, 0.5772], ["S", "4e", 0.3521, 0.1944, 0.8541], ["S", "4e", 0.4096, 0.6688, 0.9267], ["S", "4e", 0.4864, 0.5589, 0.3192]]}}, "notes_on_the_results": {"notes": ["Through its 8 S, Sm shares edges with 1 Sm and 4 P, and corners with 2 Sm. Through its 4 S, each P shares edges with 2 Sm, and a corner with 1 P (P–S–P 111°). That count leaves out K.", "The relaxed crystal is itself among the listed phases, one from the Materials Project, and the Materials Project or the COD lists a sample in its space group.", "No moments survive from a start with parallel spins.", "The band gap is indirect, from the zone-boundary point k = (0, 0.5, 0) to Γ. At their nearest, the two edges' k-points lie 0.25 Å⁻¹ apart. The least direct gap lies at a point near k = (0.02, 0.26, 0.11). Here k is in the reciprocal axes of the conventional cell."]}, "run_times": {"relaxation_and_ground_state": ["The learned potential PET-OMat, first guess at the structure, which DFT may not use (44 atoms): 9 s on 4 vCPUs (Intel Xeon).", "Our DFT code, r²SCAN single point, 2 runs (44 atoms): 19 s (12 k-points, spin-polarised) and 22 s (36 k-points) on 16 vCPUs (AMD EPYC).", "Our DFT code, r²SCAN relaxation (44 atoms, 12 k-points, 7 steps): 27 s on 16 vCPUs (AMD EPYC).", "Our DFT code, r²SCAN single point with band energies, 3 runs (44 atoms, 12 k-points): from 19 s (bands at 23 k-points) to 42 s (bands at 54 k-points) on 16 vCPUs (AMD EPYC), summing to 85 s.", "Together these used 41 vCPU-minutes."]}}